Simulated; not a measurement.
{"material": "amorphous C₈₅Si₁₅ at 2.106 g/cm³", "nominal_atomic_percent": {"C": 85.0, "Si": 15.0}, "how_its_cells_were_made": "Learned potentials (NEPs) cooled 6 melts of about 100 atoms (starting temperature 3900 to 4600 K) at 140 to 640 K/ps, at the stated density. Of several coolings of each, the amorphous one of lowest energy was annealed by the learned potential PET-MAD. The amorphous ones were 5 from NEP89. VASP, in r²SCAN+rVV10 without spin, then relaxed each glass's atoms at 0 K. Springs hindered gas molecules from forming while it was hot. The density is an input. So fast a quench leaves far more dangling bonds than a real film has, and the composition may really crystallise or unmix.", "remarks": ["Some of these results are doubtful; see the notes after them."], "cell": "Number 5 of 5. One cell's values scatter about the glass's.", "atoms_in_the_cell": {"C": 85, "Si": 15}, "structure": {"method": "A learned potential's quench, last relaxed in r²SCAN+rVV10 by our DFT code.", "cubic_cell_side_angstrom": 10.438, "positions_angstrom": {"C": [[5.18, 5.92, 5.17], [9.17, 4.63, 6.11], [3.73, 8.02, 5.01], [5.79, 1.93, 8.75], [4.54, 4.59, 0.67], [9.61, 4.08, 8.57], [6.86, 4.2, 10.21], [3.21, 4.42, 1.14], [2.25, 0.31, 4.89], [0.83, 5.9, 6.6], [10.07, 5.39, 8.83], [5.82, 2.87, 7.72], [8.26, 2.61, 7.22], [9.46, 7.5, 9.3], [7.48, 6.46, 1.99], [0.38, 6.22, 7.98], [4.73, 9.13, 5.0], [9.01, 6.17, 2.09], [8.36, 8.36, 9.2], [1.42, 6.07, 3.86], [5.56, 3.55, 0.34], [7.34, 8.71, 5.35], [3.05, 3.94, 6.13], [9.17, 3.74, 7.29], [3.19, 7.31, 0.36], [6.14, 8.51, 10.42], [10.32, 5.36, 5.69], [3.12, 8.39, 10.0], [3.36, 1.42, 5.98], [6.47, 0.62, 8.74], [0.53, 8.89, 7.98], [2.32, 3.4, 0.78], [7.77, 0.35, 8.29], [3.9, 0.21, 10.01], [8.62, 1.35, 7.68], [1.2, 7.59, 3.5], [5.0, 2.36, 9.92], [9.33, 6.13, 9.95], [9.88, 0.72, 1.54], [9.96, 0.83, 7.54], [6.84, 4.15, 5.92], [1.93, 9.14, 7.36], [9.68, 8.83, 4.39], [1.18, 9.41, 1.81], [8.28, 0.03, 3.04], [3.99, 6.71, 5.79], [0.15, 7.61, 8.45], [7.23, 7.83, 9.93], [4.22, 5.79, 8.2], [3.89, 1.6, 10.33], [10.39, 2.88, 0.23], [5.6, 6.23, 3.85], [5.2, 0.89, 3.23], [6.91, 5.92, 3.31], [0.56, 1.38, 6.82], [2.97, 9.76, 0.05], [8.58, 8.69, 5.22], [3.98, 6.85, 7.33], [9.42, 9.61, 3.2], [10.39, 9.98, 2.21], [2.83, 7.3, 1.8], [5.42, 1.9, 2.43], [0.03, 5.59, 4.25], [0.25, 1.58, 0.8], [6.94, 3.08, 6.86], [9.29, 5.69, 3.47], [1.69, 8.13, 2.33], [0.55, 8.32, 4.57], [9.95, 9.9, 8.09], [5.65, 4.87, 5.93], [8.61, 9.62, 8.55], [9.83, 5.88, 0.97], [0.93, 3.85, 0.63], [5.98, 2.8, 1.67], [7.99, 3.35, 10.38], [2.68, 2.72, 5.69], [8.01, 5.41, 4.09], [1.91, 10.2, 0.89], [0.62, 5.14, 1.09], [2.65, 2.07, 0.43], [9.27, 3.33, 9.84], [8.02, 4.71, 5.33], [1.6, 1.14, 0.69], [6.12, 9.21, 4.97], [8.56, 0.98, 2.03]], "Si": [[7.46, 5.97, 0.06], [3.53, 8.47, 8.15], [4.07, 0.39, 4.59], [4.1, 5.94, 10.02], [2.02, 8.9, 5.44], [1.0, 1.97, 5.0], [7.76, 2.51, 1.58], [2.08, 5.63, 2.09], [4.38, 7.45, 3.07], [2.36, 5.64, 5.6], [6.23, 8.15, 1.81], [4.57, 4.21, 7.24], [6.56, 10.0, 3.32], [2.1, 0.49, 6.93], [5.32, 9.76, 9.29]]}}, "density": {"method": "It's an input.", "g_per_cm3": 2.11}, "pressure": {"method": "The static pressure at that density, in r²SCAN+rVV10 by our DFT code.", "known_error": "It was within 1.5 GPa of VASP's in 19 films. It depends on the quench, and isn't a prediction of a deposited film's stress.", "gpa": -3.0}, "thermal_conductivity": {"method": "Calculated by the harmonic theory of Allen and Feldman, in r²SCAN+rVV10 without spin, by our plane-wave PAW DFT code. That relaxed the cell's atoms again at its volume, to 0.003 eV/Å, and found its force constants by perturbation theory, at 500 eV and the k-point (¼, ¼, ¼). They were interpolated to 4×4×4 wavevectors. The long-ranged forces of the Born charges are left out in this cell, where the filled and empty levels at that k-point, which may be a defect's, lie within 0.5 eV, and the levels there are smeared by 0.05 eV. A mode's diffusivity sums its couplings to the others by the heat flux, and we gave that sum's delta function a Gaussian's standard deviation of 2.2 meV, which is four spacings of the lower half of the modes. The modes have Bose–Einstein statistics, and the structure is frozen at every temperature. Anharmonicity, the long free paths of sound waves, any electrons' heat and a film's interfaces are left out.", "known_error": "It failed its check, and can read far too low. For 17 films of silicon nitride, silicon and carbon at room temperature, it gave a median 0.7 of the measured value, and 0.4 to 1.0 for eight in ten. It told them apart no better than one constant does. Hydrogenated silicon came out at a third of the measured value, and a bulk diamond-like carbon at under a tenth. Three carbon films read 0.8 to 1.5 at room temperature, and 0.4 to 0.9 at 100 K.", "cautions": ["Some of these results are doubtful; see the notes after them."], "at_300_k_w_per_m_k": 1.24, "along_x_y_and_z_at_300_k_w_per_m_k": [1.38, 1.33, 1.01], "by_temperature_w_per_m_k": {"100 K": 0.434, "150 K": 0.702, "200 K": 0.924, "250 K": 1.1, "300 K": 1.24, "400 K": 1.43, "500 K": 1.56, "600 K": 1.64}, "notes_on_the_results": {"cautions": ["In this cell, halving or doubling the Gaussian changes the value at 100 K by 11%."]}}, "notes_on_the_results": {"remarks": ["1 of the 6 melts ended with crystallites or stacked layers, and is left out."]}, "run_times": ["r²SCAN+rVV10 relaxation, perturbation theory and Allen–Feldman sums in our DFT code (100 atoms): 383 s on 16 vCPUs (AMD EPYC)."]}